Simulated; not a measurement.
{"material": "amorphous Ta₀.₉Si₀.₁O₂.₄₅ on Si", "family": "amorphous insulators on silicon, germanium and other cubic channels", "design": {"channel": "Si", "host": "Ta", "guest": "Si", "share": 0.1, "nitrogen": 0}, "what": "one cell of amorphous Ta₀.₉Si₀.₁O₂.₄₅", "formula": "Ta26O71Si3", "method": "Quenched from the melt with the learned potential PET-MAD, which also gave the vibrations, and relaxed with its cell in r²SCAN (our DFT code). The gap with vibrations is from one snapshot, so its difference from the gap at rest is noisy. A gap is at Γ. It passes over one filled level for every 20 anions, and up to as many empty ones that are spread over fewer than ten atoms. The optical permittivity is from r²SCAN in VASP.", "check_against_measurements": {"summary": "This method failed its check, against internal photoemission from one group on 12 channels and photoemission from seven groups on silicon. Between channels, a change in the insulator's conduction edge over the channel's valence edge was 0.68 eV off (root mean square), where 0.5 was allowed and predicting no change gives 0.70. A change of insulator was 0.69 eV off for electrons, against 0.64, and 0.87 for holes, against 0.92. Without silica, both were about twice as far off as predicting no change. Against internal photoemission, the conduction edges of insulators other than silica lay 0.5 eV too low on silicon, on average, and 0.5 eV too high on germanium. Barriers for holes were 0.7 eV too high on average, and Al₂O₃'s and HfO₂'s on silicon 0.9 to 2.3 eV too high. Nine of the alloy channels weren't compared, SiGe among them. The channel's gap, which the barrier for electrons subtracts, is unchecked, as are the density, the permittivity and the bonds.", "properties": {}}, "caveats": ["By our own rule, a cell is partly crystallised if its cations' strongest Bragg peak is over half a perfect crystal's. Glassy ones have 0.15 to 0.4 of it, and some lie between.", "The hybrid's gaps of these glasses can miss those of real films by about 2 eV either way. Silica's is 9.9 eV against a measured 8.9 (Afanas'ev and Stesmans, 2000)."], "quench_ps": 14.1, "partly_crystallised": false, "density_g_cm3": 6.455, "optical_permittivity_zz": 3.877, "gap_ev": {"r2scan": 4.062, "hse06": 5.134, "dielectric_dependent_pbe0": 5.975, "dielectric_dependent_pbe0_with_vibrations": 5.533}, "cations": {"Si": {"anions_around": 4.0, "median_bond_angstrom": 1.631}, "Ta": {"anions_around": 5.5, "median_bond_angstrom": 1.942}}, "largest_force_left_ev_angstrom": 0.033, "structure_from_learned_potential": {"lattice_angstrom": [[11.507, 0.0, 0.0], [0.0, 11.507, 0.0], [0.0, 0.0, 11.507]], "sites_fractional": [["O", 0.9729, 0.0723, 0.5846], ["O", 0.5733, 0.92, 0.5423], ["O", 0.3482, 0.3742, 0.6718], ["Si", 0.0339, 0.8609, 0.8264], ["Ta", 0.6971, 0.6335, 0.7537], ["O", 0.8514, 0.0668, 0.8734], ["O", 0.0102, 0.1372, 0.2902], ["Ta", 0.544, 0.2109, 0.8264], ["O", 0.1252, 0.3246, 0.6292], ["O", 0.7938, 0.242, 0.0377], ["Ta", 0.6631, 0.7752, 0.4631], ["O", 0.5038, 0.0974, 0.704], ["O", 0.0157, 0.2653, 0.0608], ["Ta", 0.3692, 0.2036, 0.0854], ["O", 0.2171, 0.9832, 0.3003], ["O", 0.5009, 0.7246, 0.4743], ["O", 0.1036, 0.9423, 0.1181], ["O", 0.876, 0.0743, 0.1388], ["O", 0.5163, 0.3111, 0.3249], ["O", 0.4821, 0.0584, 0.3107], ["Ta", 0.76, 0.0747, 0.0041], ["Ta", 0.3086, 0.7162, 0.8454], ["O", 0.3907, 0.5351, 0.2535], ["O", 0.8974, 0.286, 0.684], ["O", 0.1615, 0.5393, 0.2031], ["O", 0.6207, 0.0945, 0.9153], ["O", 0.7424, 0.062, 0.3497], ["O", 0.384, 0.4464, 0.4804], ["Ta", 0.0263, 0.3802, 0.7519], ["O", 0.5472, 0.5566, 0.7253], ["Ta", 0.9494, 0.9037, 0.5541], ["O", 0.5186, 0.2198, 0.136], ["Ta", 0.4961, 0.4375, 0.6255], ["O", 0.5703, 0.3072, 0.6809], ["Si", 0.8275, 0.7828, 0.9891], ["Ta", 0.2581, 0.3375, 0.5312], ["Ta", 0.6105, 0.0713, 0.5851], ["O", 0.1053, 0.5696, 0.4769], ["O", 0.5984, 0.1734, 0.4646], ["Ta", 0.7811, 0.5978, 0.2188], ["O", 0.7502, 0.0909, 0.6668], ["O", 0.9796, 0.3612, 0.2777], ["Ta", 0.0492, 0.9823, 0.2746], ["Ta", 0.5697, 0.6274, 0.002], ["Ta", 0.0703, 0.4915, 0.3283], ["Ta", 0.9103, 0.2391, 0.1901], ["O", 0.928, 0.5763, 0.2931], ["O", 0.1322, 0.368, 0.8824], ["O", 0.9493, 0.9169, 0.7273], ["O", 0.1974, 0.1584, 0.986], ["O", 0.3505, 0.9652, 0.4931], ["O", 0.9511, 0.8037, 0.9251], ["O", 0.6551, 0.057, 0.1518], ["O", 0.4674, 0.5164, 0.0479], ["O", 0.6787, 0.5334, 0.9217], ["O", 0.732, 0.7391, 0.8914], ["O", 0.9058, 0.4098, 0.8802], ["Ta", 0.3325, 0.0796, 0.3618], ["Ta", 0.1322, 0.6532, 0.6187], ["O", 0.1032, 0.9734, 0.8758], ["O", 0.9113, 0.8872, 0.2618], ["Ta", 0.3045, 0.5149, 0.1108], ["O", 0.2524, 0.7454, 0.5355], ["O", 0.0046, 0.7522, 0.5866], ["O", 0.3021, 0.1896, 0.2371], ["O", 0.3558, 0.0385, 0.0609], ["O", 0.6502, 0.8539, 0.3108], ["O", 0.7403, 0.6649, 0.3757], ["O", 0.2918, 0.3609, 0.0791], ["O", 0.5918, 0.4816, 0.4962], ["O", 0.4159, 0.237, 0.9146], ["O", 0.7555, 0.2594, 0.255], ["O", 0.1313, 0.7681, 0.7781], ["O", 0.3853, 0.8172, 0.7184], ["O", 0.0293, 0.1946, 0.8285], ["O", 0.7714, 0.9031, 0.0453], ["O", 0.1752, 0.3765, 0.3947], ["O", 0.8492, 0.6982, 0.0996], ["Ta", 0.512, 0.4662, 0.3488], ["Ta", 0.2091, 0.9819, 0.0039], ["O", 0.6909, 0.7309, 0.6245], ["O", 0.2756, 0.846, 0.9485], ["O", 0.2685, 0.6141, 0.7225], ["O", 0.6446, 0.5039, 0.2645], ["Ta", 0.7582, 0.9492, 0.239], ["O", 0.6552, 0.3184, 0.8823], ["Ta", 0.7752, 0.3954, 0.9655], ["Ta", 0.9068, 0.1287, 0.7216], ["O", 0.4696, 0.7112, 0.9037], ["Si", 0.0945, 0.2464, 0.9459], ["O", 0.8032, 0.8812, 0.497], ["O", 0.6357, 0.6838, 0.1343], ["O", 0.8043, 0.4657, 0.1128], ["O", 0.8084, 0.5419, 0.7135], ["Ta", 0.3921, 0.8238, 0.5569], ["O", 0.051, 0.533, 0.7068], ["O", 0.2708, 0.6119, 0.9782], ["O", 0.0523, 0.9233, 0.4304], ["Ta", 0.6146, 0.1733, 0.2851], ["O", 0.3087, 0.1916, 0.486]]}, "structure_after_r2scan": {"lattice_angstrom": [[11.479, -0.196, -0.086], [-0.196, 12.105, -0.101], [-0.086, -0.101, 10.973]], "sites_fractional": [["O", 0.9854, 0.0473, 0.6134], ["O", 0.5688, 0.9179, 0.5334], ["O", 0.3317, 0.4022, 0.6794], ["Si", 0.0303, 0.8467, 0.8287], ["Ta", 0.7142, 0.6304, 0.7509], ["O", 0.861, 0.06, 0.8682], ["O", 0.0116, 0.1506, 0.3126], ["Ta", 0.5471, 0.2089, 0.8145], ["O", 0.1249, 0.3134, 0.6314], ["O", 0.8063, 0.2379, 0.0356], ["Ta", 0.6525, 0.7777, 0.4645], ["O", 0.5244, 0.1023, 0.6802], ["O", 0.0284, 0.2697, 0.0778], ["Ta", 0.3643, 0.1984, 0.08], ["O", 0.2048, 0.0007, 0.2933], ["O", 0.4921, 0.7285, 0.4769], ["O", 0.0866, 0.9623, 0.107], ["O", 0.8841, 0.0764, 0.1511], ["O", 0.5248, 0.3175, 0.3138], ["O", 0.4782, 0.0638, 0.3197], ["Ta", 0.767, 0.0785, 0.0032], ["Ta", 0.3076, 0.7219, 0.8595], ["O", 0.3991, 0.5282, 0.2439], ["O", 0.9038, 0.2859, 0.6723], ["O", 0.1625, 0.5191, 0.1907], ["O", 0.6343, 0.1027, 0.907], ["O", 0.7141, 0.052, 0.3756], ["O", 0.388, 0.4308, 0.4754], ["Ta", 0.0296, 0.3822, 0.7514], ["O", 0.5523, 0.5636, 0.748], ["Ta", 0.9491, 0.8891, 0.5553], ["O", 0.5195, 0.2109, 0.128], ["Ta", 0.485, 0.4508, 0.6384], ["O", 0.5508, 0.3224, 0.6836], ["Si", 0.8276, 0.7908, 0.9995], ["Ta", 0.2544, 0.3347, 0.5301], ["Ta", 0.6268, 0.0697, 0.5521], ["O", 0.1216, 0.567, 0.4709], ["O", 0.5977, 0.1958, 0.4666], ["Ta", 0.7851, 0.5997, 0.2265], ["O", 0.7581, 0.0989, 0.6494], ["O", 0.9657, 0.3653, 0.2948], ["Ta", 0.0331, 0.0012, 0.2709], ["Ta", 0.5697, 0.6103, 0.9802], ["Ta", 0.0713, 0.4884, 0.3255], ["Ta", 0.9157, 0.2388, 0.2038], ["O", 0.9347, 0.5759, 0.2968], ["O", 0.1366, 0.3701, 0.8902], ["O", 0.9307, 0.867, 0.7279], ["O", 0.195, 0.1586, 0.9826], ["O", 0.3415, 0.9663, 0.496], ["O", 0.9584, 0.8085, 0.9478], ["O", 0.6588, 0.0596, 0.1515], ["O", 0.4638, 0.5007, 0.0165], ["O", 0.6998, 0.5287, 0.9148], ["O", 0.7408, 0.7343, 0.8929], ["O", 0.9071, 0.4088, 0.8771], ["Ta", 0.326, 0.0808, 0.3707], ["Ta", 0.1375, 0.655, 0.6176], ["O", 0.1052, 0.9636, 0.8509], ["O", 0.8966, 0.9001, 0.2665], ["Ta", 0.3083, 0.5007, 0.0998], ["O", 0.2549, 0.7486, 0.5332], ["O", 0.0172, 0.7482, 0.5598], ["O", 0.3068, 0.1892, 0.2388], ["O", 0.351, 0.0404, 0.0504], ["O", 0.6389, 0.8479, 0.2983], ["O", 0.7393, 0.6764, 0.3748], ["O", 0.2984, 0.3504, 0.0724], ["O", 0.5844, 0.5007, 0.5081], ["O", 0.414, 0.2197, 0.8975], ["O", 0.7583, 0.2451, 0.265], ["O", 0.1233, 0.7545, 0.7828], ["O", 0.3812, 0.8273, 0.7282], ["O", 0.0247, 0.2046, 0.8365], ["O", 0.7693, 0.9081, 0.0458], ["O", 0.1716, 0.3733, 0.3914], ["O", 0.8409, 0.7108, 0.1158], ["Ta", 0.5167, 0.4635, 0.3491], ["Ta", 0.2016, 0.9842, 0.9947], ["O", 0.6883, 0.7301, 0.626], ["O", 0.2591, 0.843, 0.9642], ["O", 0.2764, 0.6267, 0.723], ["O", 0.6554, 0.5015, 0.2758], ["Ta", 0.7442, 0.9518, 0.2454], ["O", 0.6506, 0.3167, 0.8916], ["Ta", 0.7785, 0.3931, 0.969], ["Ta", 0.9102, 0.1367, 0.7201], ["O", 0.4661, 0.7152, 0.9168], ["Si", 0.1006, 0.2525, 0.9541], ["O", 0.7984, 0.8792, 0.4972], ["O", 0.6297, 0.6541, 0.1253], ["O", 0.8086, 0.4661, 0.1181], ["O", 0.824, 0.5505, 0.6956], ["Ta", 0.3916, 0.8334, 0.5608], ["O", 0.0624, 0.5251, 0.6994], ["O", 0.2699, 0.61, 0.9808], ["O", 0.0466, 0.9383, 0.4282], ["Ta", 0.607, 0.1783, 0.2841], ["O", 0.3037, 0.1924, 0.4947]]}, "run_times": ["r²SCAN and HSE06 on the channel's crystal in our DFT code (8 atoms): 26 s on 16 vCPUs (Intel Xeon).", "melt, quench and vibrations of the glass with PET-MAD, 6 runs (100 atoms): 1,555 to 1,980 s each on 4 vCPUs (AMD EPYC).", "r²SCAN relaxation of the glass in our DFT code, 6 runs (100 atoms): 198 to 371 s each on 16 vCPUs (AMD EPYC, Intel Xeon).", "levels of the glass in our DFT code, once with HSE06 and twice with dielectric-dependent PBE0, 6 runs (100 atoms): 230 to 503 s each on 16 vCPUs (AMD EPYC, Intel Xeon).", "melt and quench of the insulator on the channel with PET-MAD, 10 runs (211 atoms): 516 to 1,146 s each on 16 vCPUs (AMD EPYC, Intel Xeon).", "r²SCAN relaxation of the stack in our DFT code, 10 runs (211 atoms): 129 to 373 s each on 16 vCPUs (AMD EPYC, Intel Xeon)."]}